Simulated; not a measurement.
{"material": "amorphous SiO₂/largely crystalline HfO₂ with an oxide layer of 75% Ga and 25% Eu", "family": "dipole layers between amorphous silica and largely crystalline hafnia", "design": {"dopant": "Eu", "codopant": "Ga", "share": 75}, "added_cations_1e14_per_cm2": {"Eu": 1.81, "Ga": 5.44}, "method": "Learned potentials made this structure. NEP89 quenched the two films, and PET-MAD relaxed them, and then, with every mass set to 25 u, melted the middle of the stack at 5000 K, held it at 3200 K for 4.5 ps, cooled it to 1400 K in 9 ps and then to 100 K, and relaxed it. r²SCAN in VASP at 420 eV (PAW, Γ point, dipole correction) then relaxed it for up to 12 steps, towards 0.12 eV/Å. Atoms tagged 0 stayed where the potentials put them, and those tagged 2 moved as one body. A threshold shift is the vacuum step of a blank, which is the same stack with a layer of HfO₂, less this stack's. The learned potential is poor for open 4f shells, so it melted Y in place of Eu, and only the DFT relaxation tells the two apart. There Eu is trivalent, with its 4f electrons held in the core, so their levels are left out of the gap. Our DFT code has no PAW file of Eu, Gd or Yb with 4f in the core, so VASP calculated these cells. The undoped ones are our DFT code's.", "check_against_measurements": "This method missed its check: for six elements, differences between mean shifts were 0.32 V off, where 0.25 was allowed and predicting no change gives 0.44. That supports a large change's direction, and not its size. The other quantities are unchecked. No measured shift was compared for Eu. No measured shift was compared for Ga.", "limits": "There is no silicon channel, gate metal or fixed charge, and the layer was put at the interface by hand. The potentials have no explicit long-range electrostatics. PET-MAD's energies favour large dipoles more than r²SCAN's do, so it probably exaggerates differences between layers. The slab's free faces can set its gap. The melt's height is fixed by an assumed volume for each oxide, which the added thickness mostly repeats.", "note": "This is one small glass. Its step scatters from glass to glass by 0.6 to 1.2 V, depending on the layer, so only the mean of many is a prediction. A state's shares are of its weight inside VASP's PAW spheres, and another division would give other shares.", "zero_of_the_shifts": "The blank only adds HfO₂ to HfO₂, which should shift nothing, yet its vacuum step lies 0.26 ± 0.05 V from that of the stack with no layer, for an unknown cause. So the zero of these shifts is unsure by about that much, and those from the blank were mostly more negative than the measured ones. This layer's mean shift is negative from the blank and positive from the stack with no layer, so the calculation doesn't show which way it moves a threshold.", "threshold_shift_of_all_cells_V": {"mean": -0.096, "standard_error": 0.076, "cells": 128, "mean_from_the_stack_with_no_layer": 0.169}, "r2SCAN": {"vacuum_step_hafnia_less_silica_eV": -0.459, "slab_gap_eV": 3.738, "highest_filled_state_shares": {"O": 0.94, "Si": 0.0, "Hf": 0.06, "Ga": 0.0, "Eu": 0.0}, "lowest_empty_state_shares": {"O": 0.43, "Si": 0.06, "Hf": 0.11, "Ga": 0.34, "Eu": 0.05}, "threshold_shift_V": -1.168, "largest_force_left_eV_per_angstrom": 0.122, "dopants": {"Eu": {"effective_coordination_number": 4.81, "oxygen_bond_angstrom": 2.289, "share_of_its_oxygens_on_Si": 0.67, "share_of_its_oxygens_on_Hf": 0.33}, "Ga": {"effective_coordination_number": 3.89, "oxygen_bond_angstrom": 1.85, "share_of_its_oxygens_on_Si": 0.67, "share_of_its_oxygens_on_Hf": 0.52}}, "Si_O_Si_bridges": 38, "oxygens_on_one_Si": 20, "O_O_bonds": 0}, "structure_from_the_learned_potentials": {"cell_angstrom": [10.5, 10.5, 29.0], "elements": "O O O Si O Si Si Si O O O O O O Si O Si Si O O O O O O Si O Si O O Si Si Si O Si O O O Si Si O O O O O O O O Si O O O Si O Si O O O O O O Si O Si O Si O Si O Si O Si O O O O O O O Hf O O O O O O Hf Hf Hf O Hf O Hf O O Hf O O O O O O O O O O Hf O O Hf O O O O Hf O Hf Hf O O O O Hf O Hf O O Hf O O O Hf Hf O O Hf Hf Hf Hf O Hf Hf O O Hf Ga Ga Ga Ga O Ga Eu O O Eu O O Ga O O O O O O O", "tags": "10100011111111100111100011000101010111110011101110101110000000100111000011211211212212221111122212121121122211221111222221211221111121222221222111111111111111111111", "positions_angstrom": [[4.092, 8.247, 10.99], [4.009, 0.845, 5.906], [1.509, 2.078, 11.966], [4.506, 9.771, 6.021], [3.148, 3.468, 6.374], [2.521, 4.906, 6.97], [3.31, 4.633, 9.914], [9.063, 2.988, 9.434], [1.995, 9.732, 11.917], [0.016, 4.143, 12.454], [8.384, 2.57, 13.436], [8.38, 0.486, 16.302], [1.791, 4.598, 10.555], [9.664, 8.185, 15.864], [4.901, 3.134, 13.496], [4.399, 2.02, 8.266], [7.486, 9.611, 6.213], [4.252, 1.65, 9.833], [4.191, 1.603, 13.292], [3.39, 0.238, 10.033], [6.044, 10.088, 12.484], [7.993, 0.663, 6.071], [10.472, 0.589, 6.456], [8.596, 8.468, 5.798], [6.536, 0.214, 11.098], [6.374, 6.9, 11.722], [9.773, 7.464, 6.354], [3.448, 8.718, 5.31], [9.188, 4.302, 8.484], [2.878, 9.264, 10.612], [3.411, 1.947, 6.969], [7.236, 6.508, 13.098], [0.634, 7.739, 5.465], [0.882, 3.454, 11.309], [2.069, 1.305, 7.627], [9.383, 9.993, 13.683], [0.614, 8.035, 13.709], [6.932, 10.091, 16.318], [2.716, 4.368, 14.736], [8.04, 3.323, 10.68], [2.666, 6.396, 6.262], [0.243, 10.16, 8.851], [9.888, 8.509, 10.556], [3.691, 3.095, 10.334], [3.633, 4.215, 13.388], [9.349, 5.873, 6.281], [6.124, 9.643, 9.978], [9.62, 8.385, 14.265], [1.87, 8.37, 9.655], [8.902, 1.745, 8.35], [5.661, 1.493, 10.58], [9.834, 4.478, 6.995], [4.364, 5.663, 10.587], [7.621, 3.503, 12.248], [10.465, 2.647, 10.188], [1.863, 9.152, 7.15], [10.144, 7.732, 7.931], [6.03, 9.548, 5.44], [9.42, 3.087, 6.19], [0.948, 4.583, 7.144], [9.185, 1.55, 6.749], [3.348, 5.159, 8.327], [5.182, 7.074, 10.561], [7.209, 9.273, 7.775], [2.166, 7.961, 6.036], [6.015, 3.379, 12.357], [0.266, 8.52, 9.235], [8.002, 5.003, 12.865], [1.078, 0.036, 7.512], [4.611, 9.432, 7.619], [5.838, 8.989, 8.573], [5.655, 7.423, 8.962], [5.687, 0.84, 20.037], [5.74, 4.427, 20.056], [1.651, 4.408, 23.638], [5.526, 3.22, 14.932], [4.638, 7.603, 16.684], [4.09, 0.899, 23.688], [9.426, 0.921, 18.227], [8.878, 4.524, 16.028], [1.686, 2.662, 21.681], [8.789, 6.501, 18.588], [1.65, 0.908, 23.634], [6.902, 7.903, 23.638], [0.599, 8.229, 19.594], [5.527, 4.402, 22.164], [0.279, 4.405, 22.162], [8.196, 6.152, 23.262], [2.797, 2.531, 17.889], [6.968, 2.71, 19.597], [0.301, 2.547, 17.821], [6.924, 5.999, 19.472], [6.228, 7.899, 19.896], [4.093, 4.401, 23.688], [5.527, 0.901, 22.165], [9.34, 0.904, 23.69], [1.706, 7.901, 16.641], [1.688, 9.653, 21.68], [1.593, 0.343, 14.531], [9.343, 4.403, 23.688], [8.306, 2.716, 17.925], [8.763, 9.392, 18.483], [9.659, 2.656, 21.872], [1.173, 5.037, 14.747], [0.426, 4.194, 19.89], [8.194, 9.651, 23.264], [9.664, 9.656, 21.874], [4.411, 2.651, 21.875], [4.328, 1.09, 18.371], [0.834, 10.463, 17.631], [6.937, 6.154, 21.679], [9.662, 6.154, 21.869], [3.457, 9.441, 18.591], [7.033, 9.738, 19.565], [6.48, 5.709, 17.454], [1.648, 1.516, 16.46], [8.193, 2.653, 23.265], [4.412, 9.65, 21.872], [6.938, 9.648, 21.681], [6.902, 4.405, 23.635], [1.652, 7.902, 23.632], [1.588, 2.576, 19.536], [1.688, 6.15, 21.676], [9.63, 4.46, 18.29], [3.312, 5.209, 15.968], [4.412, 6.151, 21.872], [0.276, 0.907, 22.165], [6.14, 10.29, 17.754], [5.654, 2.585, 18.046], [7.156, 8.553, 16.03], [1.772, 9.836, 19.562], [9.84, 4.028, 14.368], [9.344, 7.901, 23.684], [2.976, 1.076, 19.908], [0.279, 7.902, 22.16], [5.53, 7.9, 22.165], [2.943, 6.15, 23.26], [2.942, 2.653, 23.263], [4.092, 7.9, 23.688], [10.084, 7.824, 17.828], [2.944, 9.65, 23.262], [6.936, 2.652, 21.682], [6.899, 0.902, 23.635], [3.37, 8.951, 16.608], [4.991, 10.404, 13.871], [1.766, 6.106, 16.358], [2.334, 1.648, 13.48], [1.977, 9.199, 13.696], [8.192, 0.992, 19.785], [6.213, 6.997, 16.104], [10.062, 10.447, 11.368], [6.323, 6.292, 14.41], [3.695, 9.166, 14.411], [6.757, 3.761, 16.497], [8.211, 4.381, 19.739], [6.132, 0.382, 15.178], [8.978, 1.041, 14.587], [2.394, 2.795, 15.001], [0.374, 0.944, 19.963], [3.466, 0.53, 16.548], [10.328, 2.211, 15.109], [8.1, 0.563, 11.143], [8.497, 7.49, 13.456], [0.462, 5.837, 17.552]]}, "structure_after_r2SCAN": {"cell_angstrom": [10.5, 10.5, 29.0], "elements": "O O O Si O Si Si Si O O O O O O Si O Si Si O O O O O O Si O Si O O Si Si Si O Si O O O Si Si O O O O O O O O Si O O O Si O Si O O O O O O Si O Si O Si O Si O Si O Si O O O O O O O Hf O O O O O O Hf Hf Hf O Hf O Hf O O Hf O O O O O O O O O O Hf O O Hf O O O O Hf O Hf Hf O O O O Hf O Hf O O Hf O O O Hf Hf O O Hf Hf Hf Hf O Hf Hf O O Hf Ga Ga Ga Ga O Ga Eu O O Eu O O Ga O O O O O O O", "tags": "10100011111111100111100011000101010111110011101110101110000000100111000011211211212212221111122212121121122211221111222221211221111121222221222111111111111111111111", "positions_angstrom": [[4.049, 8.325, 10.948], [4.009, 0.845, 5.906], [1.402, 2.182, 11.84], [4.506, 9.771, 6.021], [3.148, 3.468, 6.374], [2.521, 4.906, 6.97], [3.253, 4.677, 9.897], [8.956, 3.002, 9.408], [1.952, 9.832, 11.882], [-0.124, 4.284, 12.243], [8.133, 2.859, 13.319], [8.176, 0.98, 16.091], [1.688, 4.634, 10.386], [9.374, 8.667, 15.697], [4.635, 3.528, 13.188], [4.399, 2.02, 8.266], [7.486, 9.611, 6.213], [4.206, 1.697, 9.834], [4.055, 1.943, 13.006], [3.344, 0.293, 10.011], [6.055, 10.223, 12.444], [7.993, 0.663, 6.071], [10.472, 0.589, 6.456], [8.596, 8.468, 5.798], [6.53, 0.314, 11.034], [6.288, 7.028, 11.65], [9.773, 7.464, 6.354], [3.448, 8.718, 5.31], [9.188, 4.302, 8.484], [2.821, 9.324, 10.601], [3.411, 1.947, 6.969], [7.159, 6.745, 13.005], [0.634, 7.739, 5.465], [0.774, 3.536, 11.177], [2.069, 1.305, 7.627], [9.226, 10.329, 13.505], [0.425, 8.34, 13.607], [6.696, 10.674, 16.029], [2.498, 4.802, 14.39], [7.915, 3.477, 10.578], [2.666, 6.396, 6.262], [0.243, 10.16, 8.851], [9.825, 8.594, 10.557], [3.634, 3.146, 10.316], [3.325, 4.555, 12.982], [9.349, 5.873, 6.281], [6.08, 9.721, 9.944], [9.428, 8.753, 14.099], [1.83, 8.387, 9.663], [8.902, 1.745, 8.35], [5.616, 1.585, 10.581], [9.834, 4.478, 6.995], [4.262, 5.738, 10.581], [7.452, 3.765, 12.107], [10.346, 2.635, 10.15], [1.863, 9.152, 7.15], [10.144, 7.732, 7.931], [6.03, 9.548, 5.44], [9.42, 3.087, 6.19], [0.948, 4.583, 7.144], [9.185, 1.55, 6.749], [3.348, 5.159, 8.327], [5.095, 7.13, 10.525], [7.209, 9.273, 7.775], [2.166, 7.961, 6.036], [5.843, 3.776, 12.146], [0.221, 8.522, 9.259], [7.932, 5.247, 12.753], [1.078, 0.036, 7.512], [4.611, 9.432, 7.619], [5.838, 8.989, 8.573], [5.655, 7.423, 8.962], [5.413, 1.503, 19.699], [5.483, 5.08, 19.72], [1.366, 5.091, 23.29], [5.073, 3.738, 14.673], [4.458, 8.049, 16.59], [3.805, 1.582, 23.34], [9.172, 1.547, 17.982], [8.776, 5.042, 15.76], [1.401, 3.344, 21.333], [8.568, 7.119, 18.322], [1.365, 1.591, 23.286], [6.618, 8.585, 23.291], [0.351, 8.871, 19.351], [5.243, 5.085, 21.817], [-0.005, 5.087, 21.815], [7.911, 6.834, 22.915], [2.549, 3.145, 17.564], [6.716, 3.366, 19.26], [0.069, 3.132, 17.515], [6.681, 6.629, 19.182], [5.976, 8.543, 19.564], [3.808, 5.084, 23.341], [5.242, 1.583, 21.818], [9.056, 1.586, 23.342], [1.6, 8.506, 16.167], [1.403, 10.335, 21.332], [1.385, 0.672, 14.413], [9.059, 5.086, 23.34], [8.078, 3.321, 17.629], [8.49, 9.988, 18.24], [9.374, 3.338, 21.525], [0.934, 5.434, 14.444], [0.164, 4.848, 19.54], [7.909, 10.333, 22.916], [9.379, 10.339, 21.527], [4.126, 3.333, 21.527], [4.075, 1.752, 18.068], [0.563, 11.019, 17.389], [6.653, 6.836, 21.331], [9.377, 6.836, 21.521], [3.211, 10.026, 18.39], [6.755, 10.374, 19.256], [6.336, 6.247, 17.199], [1.399, 2.028, 16.229], [7.908, 3.336, 22.917], [4.128, 10.332, 21.524], [6.654, 10.33, 21.334], [6.618, 5.088, 23.287], [1.367, 8.584, 23.284], [1.335, 3.248, 19.21], [1.404, 6.832, 21.328], [9.382, 5.097, 17.956], [3.099, 5.798, 15.498], [4.128, 6.833, 21.524], [-0.008, 1.589, 21.817], [5.854, 10.839, 17.432], [5.419, 3.202, 17.707], [6.798, 9.156, 15.567], [1.516, 10.493, 19.269], [9.666, 4.415, 14.13], [9.059, 8.584, 23.337], [2.691, 1.726, 19.579], [-0.005, 8.585, 21.812], [5.246, 8.583, 21.817], [2.659, 6.833, 22.913], [2.658, 3.335, 22.916], [3.808, 8.583, 23.341], [9.838, 8.426, 17.626], [2.659, 10.332, 22.915], [6.651, 3.334, 21.334], [6.615, 1.584, 23.287], [3.274, 9.476, 16.457], [4.906, 10.806, 13.671], [1.531, 6.679, 15.954], [2.235, 1.912, 13.385], [1.832, 9.474, 13.718], [7.901, 1.626, 19.478], [6.013, 7.533, 15.879], [10.104, 10.666, 11.242], [6.281, 6.516, 14.346], [3.618, 9.61, 14.293], [6.527, 4.35, 16.078], [7.958, 5.013, 19.405], [5.982, 1.075, 14.906], [8.821, 1.398, 14.379], [2.209, 3.23, 14.744], [0.105, 1.62, 19.652], [3.24, 1.07, 16.317], [10.158, 2.605, 14.886], [8.068, 0.734, 10.987], [8.363, 7.785, 13.309], [0.257, 6.489, 17.227]]}, "run_times": ["melt and quench of 2 cells with the learned potential PET-MAD, 64 runs (164 atoms): 3,142 to 5,667 s each on 4 vCPUs (AMD EPYC).", "r²SCAN relaxation in VASP, 128 runs (164 atoms): 1,102 to 7,473 s each on 16 vCPUs (AMD EPYC, Intel Xeon).", "HSE06 single point in VASP, 4 runs (164 atoms): 1,458 to 1,995 s each on 16 vCPUs (AMD EPYC, Intel Xeon)."]}